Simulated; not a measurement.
{"formula": "KMnF3", "space_group": "Pnma", "property": "electronic permittivity and Born charges", "method": {"name": "HSE06 perturbation theory, with the ions held, on the structure from r²SCAN+U (U = 1.7 eV on Mn), in its magnetic order", "program": "dft", "known_error": "In our tests of HSE06 on 15 magnetic insulators, beside four in which it gave no value or didn't finish, the electronic permittivity was typically 6% from the measured one, and no crystal's mean error was much over 10%, except in two compounds of Eu, whose values were 20 and 51% too high."}, "notes": ["The indices and the reflectance, at normal incidence, hold well below the gap and above the vibrations, and the polarisability is by Clausius and Mossotti's relation. A single permittivity is a mean over directions, and the single index and the reflectance follow from the mean electronic permittivity. The principal indices are listed lowest first, and the birefringence is their spread.", "Tensors have x along a and y in the plane of a and b, and a Born tensor is that of the atom at its site's listed position, with a row for each direction of the field. An element's sites are numbered in the structure's order.", "The structure's stability wasn't tested in HSE06.", "The remaining notes are on the crystal's structure and ground state.", "In our tests on five chlorides and bromides, the gap in r²SCAN with a U was up to 1.5 eV too narrow. We have tested no fluoride, whose gap may be several eV too narrow.", "r²SCAN+U can choose the wrong magnetic order, or give one to a crystal that really has none."], "values": {"electronic_permittivity": 2.16, "refractive_index": 1.47, "principal_refractive_indices": [1.47, 1.471, 1.472], "birefringence": 0.002, "reflectance_below_the_gap": 0.036, "electronic_polarisability_Å3_per_formula_unit": 4.89, "electronic_permittivity_tensor": [[2.16, 0, 0], [0, 2.16, 0], [0, 0, 2.17]], "born_charges_e": [{"site": "K", "mean": 1.19, "tensor": [[1.18, 0, 0.03], [0, 1.19, 0], [0.03, 0, 1.19]]}, {"site": "Mn", "mean": 2.34, "tensor": [[2.33, -0.01, -0.02], [-0.01, 2.34, -0.03], [0.03, 0.04, 2.35]]}, {"site": "F1", "mean": -1.17, "tensor": [[-0.88, 0, -0.01], [0, -1.74, 0], [0, 0, -0.91]]}, {"site": "F2", "mean": -1.17, "tensor": [[-1.31, 0.01, 0.42], [0.01, -0.89, 0], [0.42, 0, -1.32]]}]}, "measured": ["Measured on KMnF3 (cubic perovskite, Pm-3m): electronic permittivity 2.1.", "Measured on KMnF3 (cubic, Pm-3m): electronic permittivity 2.1 (300 K, infrared reflection).", "Measured on KMnF3 (cubic, Pm-3m): refractive index 1.4543 (at 435.8 nm, 298 K).", "Measured on KMnF3 (cubic, Pm-3m): refractive index 1.4464 (at 605 nm, 298 K).", "Measured on KMnF3 (cubic, Pm-3m): refractive index 1.4484 (at 546.1 nm, 298 K)."], "structure": {"cell": {"a": 5.906, "b": 8.368, "c": 5.929}, "sites": [["K", "4c", 0.0136, 0.25, 0.4979], ["Mn", "4a", 0, 0, 0], ["F", "4c", 0.4954, 0.25, 0.5436], ["F", "8d", 0.2277, 0.5224, 0.7277]], "relaxed_in": "r²SCAN+U (U = 1.7 eV on Mn)", "starting_structure": "a calculated one from the Materials Project"}, "ground_state": {"method": "r²SCAN+U", "program": "dft", "energy_above_hull_meV_per_atom": 0, "magnetic_order": "antiferromagnetic"}, "run_times": {"this_property": ["HSE06 single point (20 atoms, 8 k-points, spin-polarised): 30 s on 16 vCPUs (Intel Xeon).", "HSE06 DFPT permittivity and Born charges with their ground state (20 atoms, 8 k-points, further k-points of its own for the field's response, spin-polarised): 9.6 min on 16 vCPUs (Intel Xeon).", "Together these used 2.7 vCPU-hours."]}}